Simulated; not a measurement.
{"material": "amorphous SiO₂/largely crystalline HfO₂ with an oxide layer of 50% Mg and 50% W, at 3.6×10¹⁴ cations/cm²", "family": "thinner and thicker dipole layers between amorphous silica and largely crystalline hafnia", "design": {"dopant": "Mg", "codopant": "W", "share": 50, "cations": 4}, "added_cations_1e14_per_cm2": {"Mg": 1.81, "W": 1.81}, "method": "Learned potentials made this structure. NEP89 quenched the two films, and PET-MAD relaxed them, and then, with every mass set to 25 u, melted the middle of the stack at 5000 K, held it at 3200 K for 4.5 ps, cooled it to 1400 K in 9 ps and then to 100 K, and relaxed it. r²SCAN at 500 eV (PAW, Γ point, dipole correction) then relaxed it for up to 12 steps, towards 0.12 eV/Å. Atoms tagged 0 stayed where the potentials put them, and those tagged 2 moved as one body. The undoped stacks' and crystalline oxides' values were calculated beforehand in the DFT code, with the same PAW files. A threshold shift is the vacuum step of a blank, which is the same stack with a layer of HfO₂, less this stack's. The blank's layer has as many cations as this one. What HSE06 adds to the blank is taken from a blank with eight. No cell was tested for whether bonds still join the silica to the hafnia.", "check_against_measurements": "At this dose the method failed its check. With La, Al and Y, mean shifts from the blank were 0.165 V off, where predicting no shift gives 0.166, though the three came out in the measured order. From the stack with no layer, which wasn't the check's zero, they were 0.05 V off. The measured values were interpolated or scaled from other doses, and the other elements and quantities are unchecked at this one. Measured with Mg alone, in other stacks: −0.2 V (Ritzenthaler et al., ICICDT 2015) and −0.5 V (Sato et al., VLSI Symposium 2008), both at unknown doses. No measured shift was compared for W.", "limits": "There is no silicon channel, gate metal or fixed charge, and the layer was put at the interface by hand. The potentials have no explicit long-range electrostatics. PET-MAD's energies favour large dipoles more than r²SCAN's do, so it probably exaggerates differences between layers. The slab's free faces can set its gap. The melt's height is fixed by an assumed volume for each oxide, which the added thickness mostly repeats.", "note": "This is one small glass. Its step scatters from glass to glass by 0.6 to 1.2 V, depending on the layer, so only the mean of many is a prediction. A state's shares are as the DFT code divides it among the atoms, and another division would give other shares.", "zero_of_the_shifts": "The blank only adds HfO₂ to HfO₂, which should shift nothing, yet its vacuum step lies 0.21 ± 0.05 V from that of the stack with no layer, for an unknown cause. So the zero of these shifts is unsure by about that much, and those from the blank were mostly more negative than the measured ones.", "threshold_shift_of_all_cells_V": {"mean": -0.209, "standard_error": 0.069, "cells": 128, "mean_from_the_stack_with_no_layer": 0.004}, "r2SCAN": {"vacuum_step_hafnia_less_silica_eV": -1.664, "slab_gap_eV": 3.122, "highest_filled_state_shares": {"O": 0.94, "Si": 0.04, "Hf": 0.0, "Mg": 0.02, "W": 0.0}, "lowest_empty_state_shares": {"O": 0.38, "Si": 0.01, "Hf": 0.05, "Mg": 0.0, "W": 0.57}, "threshold_shift_V": 0.052, "largest_force_left_eV_per_angstrom": 0.888, "dopants": {"Mg": {"effective_coordination_number": 4.2, "oxygen_bond_angstrom": 2.002, "share_of_its_oxygens_on_Si": 0.5, "share_of_its_oxygens_on_Hf": 0.88}, "W": {"effective_coordination_number": 4.56, "oxygen_bond_angstrom": 1.844, "share_of_its_oxygens_on_Si": 0.2, "share_of_its_oxygens_on_Hf": 0.7}}, "Si_O_Si_bridges": 43, "oxygens_on_one_Si": 10, "O_O_bonds": 0}, "structure_from_the_learned_potentials": {"cell_angstrom": [10.5, 10.5, 28.0], "elements": "O O O O O O Si O O O O Si O Si O O O O O O Si Si O O O Si O O Si Si O O Si O O O Si Si O O O Si O Si O Si O O O O O Si Si Si O O Si Si O Si O Si O Si O O O Si O O O Si O Hf Hf O O Hf O Hf Hf O O Hf O O Hf O O O O O Hf Hf Hf O O O O O O Hf O Hf O O O Hf O Hf O Hf Hf Hf O O Hf O O O O O O Hf O O O O O O O O Hf O O O Hf Hf O O Hf Hf O O O Mg Mg O O W O O O O W O", "tags": "011100101001001010101011100101000010110010110100011001110010010011011101122211221122222221111111222122221222111221111121211112221121122121222111111111111111", "positions_angstrom": [[5.513, 0.102, 5.566], [9.488, 0.634, 9.768], [10.242, 6.289, 12.35], [5.887, 7.182, 10.673], [1.048, 9.253, 6.33], [4.401, 6.578, 8.455], [4.368, 3.368, 9.72], [0.268, 1.223, 5.525], [5.55, 0.368, 12.524], [9.171, 1.807, 7.512], [7.974, 6.078, 5.397], [1.982, 0.669, 14.632], [6.774, 4.021, 6.376], [9.333, 6.546, 8.139], [7.752, 1.396, 11.779], [2.059, 8.61, 8.644], [8.919, 9.486, 11.856], [5.366, 3.629, 8.457], [9.62, 6.53, 9.749], [2.837, 3.448, 9.017], [4.998, 7.751, 9.446], [8.251, 4.642, 6.176], [4.365, 4.33, 11.047], [7.166, 7.822, 12.878], [2.02, 7.116, 18.177], [6.03, 10.327, 8.581], [4.247, 4.987, 6.413], [6.494, 0.101, 10.078], [10.263, 1.562, 8.664], [2.267, 8.769, 10.203], [8.074, 7.434, 7.584], [4.642, 2.486, 6.158], [9.298, 1.867, 5.891], [9.106, 3.44, 5.454], [10.448, 1.088, 12.082], [2.879, 0.58, 6.066], [6.079, 1.194, 11.231], [0.339, 6.358, 10.832], [4.71, 0.629, 8.04], [7.489, 8.835, 5.47], [2.445, 0.654, 13.037], [4.408, 0.924, 6.45], [1.349, 7.629, 10.898], [1.531, 0.983, 11.725], [7.22, 0.104, 7.527], [4.96, 4.216, 12.601], [5.75, 8.758, 8.343], [9.016, 5.047, 7.565], [2.831, 7.26, 6.509], [1.953, 2.456, 11.211], [1.848, 10.247, 10.73], [1.318, 0.357, 6.446], [1.547, 7.996, 7.236], [1.554, 3.513, 10.032], [5.781, 5.604, 12.801], [1.198, 5.005, 10.539], [7.268, 7.373, 6.151], [4.265, 6.544, 6.833], [4.574, 8.001, 12.999], [5.257, 3.793, 6.844], [1.049, 0.831, 7.983], [5.759, 7.182, 12.34], [5.643, 7.14, 6.19], [7.098, 10.354, 5.915], [4.937, 1.987, 10.387], [3.863, 8.581, 10.299], [0.276, 7.023, 7.519], [9.116, 0.514, 11.338], [5.95, 2.884, 12.658], [0.221, 2.955, 9.319], [8.124, 0.929, 5.253], [8.335, 8.826, 13.238], [9.78, 4.54, 19.076], [0.464, 1.922, 22.316], [0.464, 7.176, 22.314], [5.716, 3.075, 22.738], [0.616, 9.346, 16.836], [2.546, 4.305, 15.343], [9.218, 8.326, 22.739], [9.215, 9.761, 21.21], [5.414, 10.052, 17.095], [9.269, 9.657, 19.12], [2.209, 8.324, 22.74], [7.464, 7.178, 22.319], [7.463, 0.672, 20.73], [3.963, 0.672, 20.728], [2.214, 4.51, 21.217], [5.714, 8.326, 22.747], [9.214, 5.884, 22.688], [5.253, 4.092, 18.946], [7.47, 9.637, 17.004], [2.377, 9.537, 19.163], [3.751, 7.902, 18.934], [2.099, 8.04, 16.128], [3.687, 2.697, 18.842], [8.888, 4.955, 14.71], [7.467, 3.398, 20.923], [3.964, 5.923, 20.732], [0.467, 5.915, 20.735], [9.392, 7.996, 14.163], [0.466, 3.389, 20.925], [3.963, 7.174, 22.319], [5.711, 0.634, 22.684], [2.213, 9.759, 21.209], [2.187, 4.055, 19.155], [0.464, 8.639, 20.916], [2.217, 5.882, 22.689], [5.716, 4.515, 21.213], [3.365, 6.029, 16.066], [0.374, 3.084, 18.231], [7.988, 10.126, 14.21], [5.714, 9.763, 21.215], [9.218, 4.513, 21.216], [7.758, 8.484, 18.653], [6.748, 5.147, 16.381], [0.323, 6.72, 16.115], [0.205, 6.092, 18.158], [5.695, 9.309, 19.032], [2.212, 3.071, 22.746], [3.774, 3.592, 16.918], [3.964, 3.397, 20.928], [4.705, 1.249, 17.694], [5.332, 6.849, 18.353], [5.022, 5.243, 17.299], [2.561, 2.037, 15.273], [9.213, 0.632, 22.683], [3.965, 8.646, 20.93], [0.463, 0.665, 20.731], [8.988, 7.071, 18.185], [8.471, 1.963, 15.056], [7.463, 5.924, 20.735], [1.583, 7.499, 14.135], [9.333, 0.252, 15.822], [9.214, 3.074, 22.742], [5.712, 5.884, 22.687], [2.736, 9.79, 15.07], [7.464, 1.928, 22.312], [0.671, 10.407, 18.539], [7.463, 8.646, 20.928], [2.213, 0.629, 22.681], [3.963, 1.924, 22.313], [6.741, 1.397, 13.952], [10.0, 1.272, 17.451], [0.938, 4.368, 16.901], [3.838, 4.096, 13.797], [4.495, 2.087, 15.864], [4.227, 9.773, 13.54], [1.844, 1.622, 18.485], [0.389, 0.538, 14.734], [7.911, 3.868, 15.711], [8.811, 3.493, 17.131], [6.241, 2.893, 15.297], [3.899, 8.714, 17.052], [5.375, 0.373, 15.15], [0.12, 6.482, 14.201], [0.978, 4.871, 14.208]]}, "structure_after_r2SCAN": {"cell_angstrom": [10.5, 10.5, 28.0], "elements": "O O O O O O Si O O O O Si O Si O O O O O O Si Si O O O Si O O Si Si O O Si O O O Si Si O O O Si O Si O Si O O O O O Si Si Si O O Si Si O Si O Si O Si O O O Si O O O Si O Hf Hf O O Hf O Hf Hf O O Hf O O Hf O O O O O Hf Hf Hf O O O O O O Hf O Hf O O O Hf O Hf O Hf Hf Hf O O Hf O O O O O O Hf O O O O O O O O Hf O O O Hf Hf O O Hf Hf O O O Mg Mg O O W O O O O W O", "tags": "011100101001001010101011100101000010110010110100011001110010010011011101122211221122222221111111222122221222111221111121211112221121122121222111111111111111", "positions_angstrom": [[5.513, 0.102, 5.566], [9.59, 0.577, 9.77], [10.365, 6.221, 12.312], [6.028, 7.152, 10.591], [1.048, 9.253, 6.33], [4.401, 6.578, 8.455], [4.326, 3.35, 9.667], [0.268, 1.223, 5.525], [5.585, 0.394, 12.464], [9.171, 1.807, 7.512], [7.974, 6.078, 5.397], [2.31, 0.553, 14.512], [6.774, 4.021, 6.376], [9.333, 6.546, 8.139], [8.035, 1.117, 11.911], [2.059, 8.61, 8.644], [9.287, 9.264, 11.773], [5.366, 3.629, 8.457], [9.635, 6.544, 9.746], [2.837, 3.448, 9.017], [5.044, 7.717, 9.442], [8.251, 4.642, 6.176], [4.469, 4.378, 10.925], [7.516, 7.614, 12.738], [2.524, 6.96, 18.004], [6.03, 10.327, 8.581], [4.247, 4.987, 6.413], [6.505, 0.373, 10.02], [10.263, 1.562, 8.664], [2.326, 8.765, 10.185], [8.074, 7.434, 7.584], [4.642, 2.486, 6.158], [9.298, 1.867, 5.891], [9.106, 3.44, 5.454], [10.651, 0.958, 12.101], [2.879, 0.58, 6.066], [5.889, 1.364, 11.191], [0.391, 6.372, 10.782], [4.71, 0.629, 8.04], [7.489, 8.835, 5.47], [2.695, 0.628, 12.914], [4.408, 0.924, 6.45], [1.387, 7.649, 10.886], [1.705, 0.981, 11.678], [7.22, 0.104, 7.527], [5.231, 4.115, 12.356], [5.75, 8.758, 8.343], [9.016, 5.047, 7.565], [2.831, 7.26, 6.509], [1.96, 2.509, 11.217], [1.988, 10.275, 10.641], [1.318, 0.357, 6.446], [1.547, 7.996, 7.236], [1.55, 3.521, 10.01], [6.13, 5.432, 12.614], [1.251, 5.042, 10.438], [7.268, 7.373, 6.151], [4.265, 6.544, 6.833], [4.931, 7.818, 13.024], [5.257, 3.793, 6.844], [1.049, 0.831, 7.983], [6.068, 7.033, 12.251], [5.643, 7.14, 6.19], [7.098, 10.354, 5.915], [4.578, 1.901, 10.37], [3.915, 8.514, 10.333], [0.276, 7.023, 7.519], [9.346, 0.348, 11.354], [6.227, 2.773, 12.075], [0.211, 2.96, 9.317], [8.124, 0.929, 5.253], [8.683, 8.606, 13.144], [10.219, 4.419, 18.877], [0.926, 1.857, 22.104], [0.926, 7.112, 22.102], [6.179, 3.01, 22.526], [1.096, 9.143, 16.718], [2.934, 4.158, 15.156], [9.68, 8.262, 22.527], [9.677, 9.697, 20.999], [5.848, 9.952, 16.924], [9.703, 9.55, 18.926], [2.671, 8.26, 22.529], [7.926, 7.113, 22.108], [7.926, 0.608, 20.518], [4.426, 0.608, 20.516], [2.676, 4.446, 21.006], [6.177, 8.261, 22.535], [9.677, 5.819, 22.476], [5.683, 4.032, 18.734], [7.914, 9.497, 16.839], [2.838, 9.425, 18.967], [4.221, 7.806, 18.746], [2.553, 7.901, 15.947], [4.124, 2.622, 18.623], [9.305, 4.729, 14.503], [7.93, 3.334, 20.711], [4.426, 5.859, 20.521], [0.929, 5.851, 20.523], [9.697, 7.86, 14.184], [0.928, 3.325, 20.714], [4.426, 7.11, 22.107], [6.173, 0.57, 22.473], [2.675, 9.695, 20.997], [2.627, 3.98, 18.943], [0.926, 8.575, 20.704], [2.679, 5.818, 22.477], [6.178, 4.45, 21.002], [3.766, 5.9, 15.833], [0.767, 2.936, 18.002], [8.291, 9.908, 14.093], [6.176, 9.698, 21.003], [9.68, 4.448, 21.005], [8.195, 8.348, 18.495], [7.145, 4.922, 16.167], [0.736, 6.549, 15.984], [0.689, 5.96, 18.025], [6.142, 9.218, 18.863], [2.674, 3.007, 22.534], [4.237, 3.483, 16.697], [4.427, 3.333, 20.716], [5.17, 1.17, 17.503], [5.814, 6.783, 18.1], [5.438, 5.158, 17.079], [2.922, 1.9, 15.17], [9.675, 0.567, 22.471], [4.427, 8.581, 20.718], [0.926, 0.601, 20.519], [9.514, 6.986, 18.101], [8.806, 1.725, 14.98], [7.925, 5.86, 20.523], [1.89, 7.435, 13.945], [9.655, 0.04, 15.72], [9.677, 3.009, 22.531], [6.174, 5.819, 22.475], [3.1, 9.671, 14.884], [7.927, 1.864, 22.1], [1.126, 10.29, 18.345], [7.926, 8.582, 20.716], [2.675, 0.565, 22.47], [4.425, 1.86, 22.102], [7.144, 1.124, 13.731], [10.403, 1.106, 17.28], [1.384, 4.19, 16.683], [4.238, 3.854, 13.621], [4.922, 1.964, 15.626], [4.492, 9.601, 13.4], [2.276, 1.527, 18.265], [0.733, 0.358, 14.666], [8.314, 3.657, 15.486], [9.228, 3.341, 16.925], [6.64, 2.778, 14.844], [4.33, 8.617, 16.855], [5.782, 0.197, 15.025], [0.48, 6.365, 14.094], [1.418, 4.8, 13.98]]}, "run_times": ["melt and quench of 2 cells with the learned potential PET-MAD, 64 runs (156 atoms): 2,168 to 6,032 s each on 4 vCPUs (AMD EPYC, Intel Xeon).", "r²SCAN relaxation, 128 runs (156 atoms): 76 to 901 s each on 16 vCPUs (AMD EPYC, Intel Xeon).", "HSE06 single point, 4 runs (156 atoms): 387 to 695 s each on 16 vCPUs (AMD EPYC)."]}